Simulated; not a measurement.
{"formula": "Am(BF4)3", "space_group": "P6_3/m", "property": "relaxed structure and formation energy", "method": {"name": "r²SCAN", "program": "dft", "known_error": "On compounds of Pa to Cm in our tests, with or without rVV10, it missed over 50 measured formation enthalpies by 0.07 to 0.08 eV per atom and 147 volumes by 2.2% on average."}, "notes": ["DFT took every step of the relaxation. No distortion of lower symmetry was looked for, except any that an order of spins or orbitals brings, so the crystal may be unstable against one.", "The values with spin–orbit coupling rest on a further run, with no atom moved and the spins started along c. All the others leave it out. With Pa to Cm we haven't tested the coupling's effect on the formation energy against measurement, and it can differ much between functionals and between programs.", "The hull is built from a list of measured and predicted phases of these elements, in the same method. Most of those were relaxed by a learned potential and then loosely by DFT, which in a few left the potential's cell as it was.", "In our tests the cohesive energies of Th to Cm missed by up to 1 eV per atom.", "The density takes Am's mass number as 243.", "A label such as F1 counts that element's sites, in the structure's order.", "Our list of phases has no other structure of this formula, so none was compared.", "Nearly all the compounds of Am from which the hull is built are copies of like elements' compounds, so a missing competing phase is likelier than usual.", "A partly filled 5f shell has several states in r²SCAN, and a calculation can end in one that is up to 0.1 eV per atom above the lowest, with another gap and another ranking of the magnetic orders. In our tests against measurement, r²SCAN bound trivalent americium too weakly, by about 0.8 eV for each Am atom, and tetravalent by 0.4. So it can make americium divalent where it really isn't.", "The moments on americium are the spins alone, without the orbital moment. In trivalent americium, the usual kind, the orbital moment cancels the spin, so americium may really have no moment.", "Americium has no stable isotope, so this crystal is radioactive.", "Its two gaps alone don't show whether spin–orbit coupling has inverted the bands.", "With spin–orbit coupling a gap in r²SCAN is usually too narrow, unless the bands are inverted, so it needn't be nearer the real one than the gap without.", "r²SCAN can choose the wrong magnetic order, or give one to a crystal that really has none."], "caution": "Some of these results are doubtful; see the notes after them.", "structure": {"cell": {"a": 8.999, "c": 5.812}, "sites": [["Am", "2c", "1/3", "2/3", 0.25], ["B", "6h", 0.384, 0.0929, 0.25], ["F", "6h", 0.0264, 0.472, 0.25], ["F", "6h", 0.2136, 0.0145, 0.25], ["F", "12i", 0.2006, 0.7427, 0.5535]], "relaxed_in": "r²SCAN", "before_relaxation": {"source": "a guess, made by putting other elements into another crystal's structure, with its cell estimated from like compounds, by learned potentials and a fit to DFT's volumes", "space_group": "P6_3/m", "cell": {"a": 9.224, "c": 5.851}, "sites": [["Am", "2c", "1/3", "2/3", 0.25], ["B", "6h", 0.3881, 0.0925, 0.25], ["F", "6h", 0.0341, 0.4702, 0.25], ["F", "6h", 0.2226, 0.0279, 0.25], ["F", "12i", 0.1964, 0.7294, 0.5538]]}}, "values": {"formation_energy_eV_per_atom": -3.303, "energy_above_hull_meV_per_atom": 0, "cohesive_energy_eV_per_atom": 5.27, "band_gap_eV": 0.8, "gap_is_direct": false, "least_direct_gap_eV": 0.82, "density_g_per_cm3": 4.1, "volume_Å3_per_atom": 12.74, "magnetic_order": "ferromagnetic", "kind_of_order_is_decided_in_this_method": false, "net_moment_μB_per_formula_unit": 6.0, "formation_energy_with_spin_orbit_eV_per_atom": -3.309, "band_gap_with_spin_orbit_eV": 0.52, "dimensions_of_bonding": 3, "is_polar": false, "nearest_neighbours_Å": {"B–F": 1.33, "Am–F": 2.41}, "neighbours": {"Am": "9 F (6 at 2.41 and 3 at 2.42 Å) [AmF₉ tricapped trigonal prism]", "B": "4 F (1 at 1.33 and 3 at 1.43 Å)", "F1": "1 B at 1.43 Å and 1 Am at 2.42 Å", "F2": "1 B at 1.33 Å", "F3": "1 B at 1.43 Å and 1 Am at 2.41 Å"}, "lowest_mixture_of_other_formulas": [{"formula": "BF3", "space_group": "P2_1/c", "share_of_atoms": 0.75, "formation_energy_eV_per_atom": -2.998, "structure_is_from": "the Materials Project"}, {"formula": "AmF3", "space_group": "P6_3cm", "share_of_atoms": 0.25, "formation_energy_eV_per_atom": -4.032, "structure_is_by_analogy": true}], "energy_above_that_mixture_meV_per_atom": -46}, "notes_on_the_results": {"notes": ["Through its 9 F, Am shares corners with 9 B. Through its 4 F, B shares corners with 3 Am.", "The formation energy is relative to distorted double hcp Am (antiferromagnetic in r²SCAN, unlike the real metal), α-rhombohedral B and F₂ molecules.", "The relaxed crystal is itself among the listed phases, one built by analogy with a form of PuB₃F₁₂.", "The magnetic order is undecided, since the lowest states are too close to rank with confidence.", "A distortion to a lower symmetry strains the crystal by up to 0.4% and shifts atoms by up to 0.03 Å, which is averaged out in the structure that is given. Before that averaging, Am has 9 F at 2.40 to 2.44 Å.", "The band gap is indirect, from L to M. Both edges of the gap belong to the majority spin. The least direct gap within one spin lies at a point near k = (0.06, 0.44, 0.31). r²SCAN puts the filled 5f levels of americium too high and the empty ones too low, so the real gap may be much wider than r²SCAN's, as it was by 1.5 to 2 eV in our tests of three dioxides. Here k is in the reciprocal axes of the conventional cell."]}, "run_times": {"relaxation_and_ground_state": ["r²SCAN single point (32 atoms, 36 k-points, spin-polarised): 2.0 min on 4 vCPUs (Intel Xeon).", "r²SCAN single point, 15 runs (spin-polarised): from 24 s (32 atoms, 80 k-points, light settings) to 7.0 min (64 atoms, 60 k-points) on 16 vCPUs (Intel Xeon), summing to 29 min.", "r²SCAN relaxation, 2 runs (spin-polarised): 8.4 min (64 atoms, 30 k-points, 8 steps) and 8.6 min (32 atoms, 112 k-points, 14 steps) on 16 vCPUs (Intel Xeon).", "r²SCAN single point with band energies, 3 runs (32 atoms, spin-polarised): from 53 s (36 k-points, bands at 21 k-points) to 2.5 min (120 k-points, bands at 116 k-points) on 16 vCPUs (Intel Xeon), summing to 5.2 min.", "r²SCAN+SOC single point with band energies, 2 runs (32 atoms, 36 k-points): 12 min (bands at 21 k-points) and 58 min (with a search for the band edges over many further k-points) on 16 vCPUs (Intel Xeon).", "Together these used 32 vCPU-hours."]}}